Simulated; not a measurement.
{"formula": "TlAgTeO3", "space_group": "Iba2", "property": "relaxed structure and formation energy", "method": {"name": "r²SCAN+rVV10", "program": "our DFT code", "known_error": "On layered crystals in our tests, it missed measured formation enthalpies by 0.08 eV per atom and volumes by 1.9% on average. Its competing phases and elements may have used any of our builds. Put on one zero, their energies agreed within 0.13 meV per atom in nine of ten, but about one magnetic run in fifty ended in another state."}, "notes": ["The values with spin–orbit coupling rest on a further run, with no atom moved. All the others leave it out. In our tests on six compounds, our DFT code and VASP differed by 0.01 eV per atom on average in the coupling's effect on the formation energy.", "The hull is built from a list of measured and predicted phases of these elements, in the same method. Most of those were relaxed by a learned potential and then loosely by DFT, which in a few left the potential's cell as it was.", "In our tests the cohesive energies of 22 transition metals missed by 0.4 eV per atom on average, and a compound carries its elements' errors in proportion.", "Without spin–orbit coupling, which lowers free atoms of Tl, Pb, Bi and Po, the cohesive energy is too high.", "A label such as O1 counts that element's sites, in the structure's order.", "The formation energy is relative to hcp Tl, fcc Ag, trigonal Te and O₂ molecules.", "Our list of phases has no other structure of this formula, so none was compared.", "r²SCAN+rVV10 puts Cu's and Ag's filled d levels too high, so such a compound's gap is typically 0.8 to 1.5 eV too narrow, and can close.", "With spin–orbit coupling a gap in r²SCAN+rVV10 is usually too narrow, so it needn't be nearer the real one than the gap without."], "caution": "Some of these results are doubtful; see the notes after them.", "values": {"formation_energy_eV_per_atom": -0.843, "energy_above_hull_meV_per_atom": 50, "cohesive_energy_eV_per_atom": 3.61, "band_gap_eV": 2.56, "gap_is_direct": false, "least_direct_gap_eV": 2.59, "density_g_per_cm3": 7.78, "volume_Å3_per_atom": 17.36, "magnetic_order": "none", "formation_energy_with_spin_orbit_eV_per_atom": -0.808, "band_gap_with_spin_orbit_eV": 2.42, "least_direct_gap_with_spin_orbit_eV": 2.45, "dimensions_of_bonding": 2, "is_polar": true, "nearest_neighbours_Å": {"Te–O": 1.88, "Ag–O": 2.31, "Tl–O": 2.52}, "neighbours": {"Tl": "5 O at 2.52 to 3.00 Å [1 more O at 3.55 Å]", "Ag": "5 O at 2.31 to 2.68 Å [1 more O at 3.10 Å]", "Te": "3 O at 1.88 Å [TeO₃ trigonal pyramid]", "O1": "1 Te at 1.88 Å, 3 Ag (1 at 2.45, 1 at 2.52 and 1 at 2.68 Å) and 1 Tl at 2.69 Å", "O2": "1 Te at 1.88 Å, 1 Ag at 2.42 Å and 1 Tl at 2.60 Å", "O3": "1 Te at 1.88 Å, 1 Ag at 2.31 Å and 3 Tl (1 at 2.52, 1 at 2.86 and 1 at 3.00 Å)"}, "shortest_distances_of_other_pairs_Å": {"Tl–Ag": 3.23, "Ag–Ag": 3.57, "Tl–Tl": 3.62}, "lowest_mixture_of_other_formulas": [{"formula": "Tl2TeO4", "space_group": "C2/c", "share_of_atoms": 0.583, "formation_energy_eV_per_atom": -1.051, "structure_is_from": "our own calculations"}, {"formula": "TeO2", "space_group": "P4_32_12", "share_of_atoms": 0.25, "formation_energy_eV_per_atom": -1.121, "structure_is_from": "the Materials Project"}, {"formula": "Ag", "share_of_atoms": 0.167}], "energy_above_that_mixture_meV_per_atom": 50}, "structure": {"cell": {"a": 11.119, "b": 14.885, "c": 5.036}, "sites": [["Tl", "8c", 0.1172, 0.0915, 0], ["Ag", "8c", 0.1138, 0.2385, 0.4719], ["Te", "8c", 0.133, 0.3961, 0.9539], ["O", "8c", 0.1082, 0.2721, -0.0046], ["O", "8c", 0.1532, 0.3941, 0.5825], ["O", "8c", 0.2019, 0.0995, 0.536]], "relaxed_in": "r²SCAN+rVV10", "before_relaxation": {"source": "a calculated one from the Materials Project", "space_group": "Iba2", "cell": {"a": 11.312, "b": 15.316, "c": 5.274}, "sites": [["Tl", "8c", 0.1238, 0.0941, 0], ["Ag", "8c", 0.1167, 0.2449, 0.4869], ["Te", "8c", 0.1347, 0.3933, 0.9712], ["O", "8c", 0.1107, 0.2715, 0.0146], ["O", "8c", 0.1399, 0.3956, 0.6094], ["O", "8c", 0.1987, 0.1046, 0.5312]]}}, "notes_on_the_results": {"notes": ["DFT reaches this structure both by itself and after a learned potential has taken the relaxation's first steps. No distortion of lower symmetry was looked for, except any that an order of spins or orbitals brings, so the crystal may be unstable against one.", "Through its 5 O, Tl shares edges with 2 Tl, 2 Ag and 1 Te, and corners with 2 Tl (Tl–O–Tl 138°), 3 Ag and 3 Te. Through its 5 O, Ag shares edges with 2 Tl, 2 Ag and 1 Te, and corners with 3 Tl, 2 Ag (Ag–O–Ag 157°) and 3 Te. Through its 3 O, Te shares edges with 1 Tl and 1 Ag, and corners with 3 Tl and 3 Ag.", "The strongest bonds, judged by their lengths, form layers, and the shortest contact between those is Tl–O at 3.00 Å.", "No moments survive from a start with parallel spins.", "The band gap is indirect, from a point near k = (0, 0, 0.5) to a point near k = (0, 0.34, 0.4). At their nearest, the two edges' k-points lie 0.20 Å⁻¹ apart. The least direct gap lies at a point near k = (0, 0.34, 0.4). Here k is in the reciprocal axes of the conventional cell.", "Its band edges weren't searched for again with spin–orbit coupling, so its gap with that may be too wide."]}, "run_times": {"relaxation_and_ground_state": ["Our DFT code, r²SCAN+rVV10 single point, 2 runs (24 atoms, 24 k-points): 18 s and 40 s (spin-polarised) on 4 vCPUs (AMD EPYC).", "Our DFT code, r²SCAN+rVV10 single point (24 atoms, 24 k-points, spin-polarised): 12 s on 16 vCPUs (AMD EPYC).", "Our DFT code, r²SCAN+rVV10 relaxation, 3 runs (24 atoms): from 13 s (12 k-points, 7 steps) to 24 s (24 k-points, 9 steps) on 16 vCPUs (AMD EPYC), summing to 57 s.", "Our DFT code, r²SCAN+rVV10 single point with band energies, 3 runs (24 atoms, 24 k-points): from 21 s (bands at 30 k-points) to 23 s (bands at 47 k-points) on 16 vCPUs (AMD EPYC), summing to 67 s.", "Our DFT code, r²SCAN+rVV10+SOC single point with band energies (24 atoms, 24 k-points, bands at 12 k-points): 33 s on 16 vCPUs (AMD EPYC).", "Together these used 49 vCPU-minutes."]}}